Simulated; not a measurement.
{"formula": "ErVO4", "space_group": "I4_1/amd", "property": "relaxed structure and ground state", "method": {"name": "B3LYP", "program": "our DFT code", "in_general": "The crystal is relaxed with density functional theory in our DFT code, a plane-wave PAW code, using B3LYP, a hybrid functional that was fitted to molecules, with a fifth of exact exchange, with spin. DFT starts from a learned potential's guess (PET-MAD or PET-OMat) where that lies near the starting structure, and from the starting structure too where the guess goes far. A few collinear magnetic orders are tried wherever a moment survives, and the relaxation keeps the starting symmetry unless such an order lowers it. All this is at 0 K, for perfectly ordered crystals, without zero-point energy, spin–orbit coupling, a Hubbard U or long-range dispersion forces. Here r²SCAN relaxes each crystal first and searches its magnetic orders. B3LYP then relaxes it again on a coarser k-mesh, and its energy is corrected to the usual mesh by the change that r²SCAN shows between the two. In HSE06, where we tested it, that leaves an error of about 2 meV per atom in an insulator, and up to 20 in a metal. Where both functionals give a crystal no moments and a gap of over 0.15 eV, and r²SCAN shows that the coarser mesh displaces its structure, that is corrected in the same way.", "caveats": ["Holding 4f in the core can leave false steps in formation energy against La and Lu, which keep it in the valence. We haven't measured them in B3LYP. A frozen 4f shell overstates the lanthanides' contraction. In our r²SCAN tests against measured cells, insulators' volumes were typically 2% too large with Pr or Nd and 1 to 2% too small with Dy to Tm, against 0.5% too large with Y, La or Lu.", "Our PAW files hold the 4f electrons of Er in the core, as those of a trivalent ion, so its 4f moments and levels are left out unless a method treats that shell by name."]}, "notes": ["Er is calculated as trivalent, with its 4f electrons held in the core, so their moment and levels are left out. Its PAW file is pslibrary's, regenerated by Quantum ESPRESSO 7.5's atomic code with an added f projector that was set by agreement with VASP.", "Holding 4f in the core can leave false steps in formation energy against La and Lu, which keep it in the valence. We haven't measured them in B3LYP. A frozen 4f shell overstates the lanthanides' contraction. In our r²SCAN tests against measured cells, insulators' volumes were typically 2% too large with Pr or Nd and 1 to 2% too small with Dy to Tm, against 0.5% too large with Y, La or Lu."], "structure": {"origin_choice": 2, "cell": {"a": 7.12, "c": 6.282}, "sites": [["Er", "4a", 0, 0.75, 0.125], ["V", "4b", 0, 0.25, 0.375], ["O", "16h", 0, 0.0659, 0.2014]], "relaxed_in": "B3LYP", "starting_structure": "a measured one from the Crystallography Open Database", "before_relaxation": {"space_group": "I4_1/amd", "origin_choice": 2, "cell": {"a": 7.098, "c": 6.272}, "sites": [["Er", "4a", 0, 0.75, 0.125], ["V", "4b", 0, 0.25, 0.375], ["O", "16h", 0, 0.063, 0.2]]}}, "values": {"volume_Å3_per_atom": 13.27, "density_g_per_cm3": 5.89, "band_gap_eV": 4.77, "least_direct_gap_eV": 4.77, "magnetic_order_without_4f_moments": "none"}, "measured": ["Measured at an unlisted temperature: a = 7.098 Å and c = 6.272 Å (Baglio and Sovers, Journal of Solid State Chemistry 3, 458, 1971; COD 1527109). The relaxed volume is 0.8% larger. In the measured cell, the relaxed fractional coordinates put every atom within 0.03 Å of its measured place."], "notes_on_the_results": {"notes": ["Relaxed ErVO₄: space group I4_1/amd, 12 atoms in the primitive cell, 13.27 Å³ per atom, 5.89 g/cm³", "Neighbours: Er has 8 O (4 at 2.30 and 4 at 2.43 Å) [distorted ErO₈ triangular dodecahedron]. V has 4 O at 1.71 Å [VO₄ tetrahedron, angles 100 to 114°]. O has 1 V at 1.71 Å and 2 Er at 2.30 and 2.43 Å. The shortest Er–V distance is 3.14 Å, Er–Er 3.89 Å and V–V 3.89 Å.", "Formation energy: −3.353 eV per atom, from hcp Er (space group P6_3/mmc), bcc V (space group Im-3m) and O₂ molecules.", "Magnetism: no moments. Er's 4f moment is left out, since its 4f electrons are held in the core.", "r²SCAN had relaxed the crystal to 12.94 Å³ per atom.", "Band gap (B3LYP): 4.77 eV, direct, at Γ. On this structure r²SCAN's gap is 3.34 eV, and direct."]}, "run_times": {"this_calculation": ["The learned potential PET-OMat, first guess at the structure, which DFT may not use (12 atoms): 9 s on 4 vCPUs (AMD EPYC).", "Our DFT code, r²SCAN single point, 4 runs (12 atoms): from 3 s (3×3×3 k-mesh) to 10 s (256 k-points) on 4 vCPUs (AMD EPYC), summing to 28 s.", "Our DFT code, r²SCAN relaxation (12 atoms, 4×4×4 k-mesh, 6 steps): 9 s on 4 vCPUs (AMD EPYC).", "Our DFT code, B3LYP relaxation (12 atoms, 3×3×3 k-mesh, 5 steps): 66 s on 16 vCPUs (AMD EPYC).", "Our DFT code, r²SCAN single point with band energies, 3 runs (12 atoms, 4×4×4 k-mesh): from 4 s (bands at 9 k-points) to 6 s (bands at 60 k-points) on 4 vCPUs (AMD EPYC), summing to 14 s.", "Our DFT code, B3LYP single point with band energies (12 atoms, 32 k-points, bands at 1 k-point): 28 s on 16 vCPUs (Intel Xeon).", "Together these used 29 vCPU-minutes."]}}